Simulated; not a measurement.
{"formula": "Ba5V1.25Co3.75O14", "space_group": "C2/m", "property": "random alloy", "of": {"alloy": "Ba5(V1-xCox)5O14", "x": 0.75}, "method": {"name": "r²SCAN+U (U = 2.3 eV on Co and 1 eV on V) on a special quasirandom cell of 96 atoms, at 0 K and without the entropy of mixing; the gap is HSE06's without spin–orbit coupling, from that cell's highest filled level to its lowest empty one", "program": "The DFT code, and icet 4.0 for the arrangement", "known_error": "In our tests on 44 magnetic insulators of 3d metals, HSE06 missed the measured gap, mostly an edge of absorption, by 0.7 eV on average, and was usually too wide."}, "notes": ["The gap is that of one small arrangement, whose outermost levels may lie on a few atoms, so it can differ in a larger cell.", "In our tests two codes' mixing energies differed by up to 1.3 meV per atom, which here would be 0.03 eV in the interaction parameter.", "HSE06 can hold up the moments of an open d shell, and open a false gap in a compound that is really a metal, or make a real gap far too wide.", "r²SCAN+U can choose the wrong magnetic order for an end member, or give one to a crystal that really has none.", "The distances are means over each shared site's 4 or 6 nearest atoms in the structure that is given, and leave out any bond that the cell has formed since.", "V could take 3 kinds of site, and which it prefers wasn't sought.", "The formation energy is relative to bcc Ba, Co's fitted energy, V's fitted energy and O₂'s fitted energy."], "caution": "Some of these results are doubtful; see the notes after them.", "structure": {"cell": {"a": 9.88, "b": 5.715, "c": 11.88, "beta": 89.89}, "sites": [["Ba", "2a", 0, 0, 0], ["Ba", "4i", 0.3333, 0, 0.5837], ["Ba", "4i", 0.3326, 0, 0.2284], [{"V": 0.25, "Co": 0.75}, "2c", 0, 0, 0.5], [{"V": 0.25, "Co": 0.75}, "4i", -0.0011, 0, 0.2894], [{"V": 0.25, "Co": 0.75}, "4i", 0.3329, 0, 0.8691], ["O", "4i", 0.1461, 0, 0.3992], ["O", "4i", 0.1631, 0, 0.8002], ["O", "4i", 0.3305, 0, 0.0092], ["O", "8j", 0.0737, 0.2201, 0.6006], ["O", "8j", 0.0811, 0.2452, 0.1978]], "relaxed_in": "r²SCAN+U", "starting_structure": "one between the relaxed Ba5V5O14 and Ba5Co5O14, both begun in the structure of Ba5V5O14, which is a calculated one from the Materials Project"}, "values": {"band_gap_eV": 2.11, "mixing_energy_meV_per_atom": -68.9, "interaction_parameter_eV_per_shared_site": -1.763, "formation_energy_eV_per_atom": -2.288, "net_spin_moment_μB_per_atom": null, "mean_sizes_of_spin_moments_in_atomic_spheres_μB": {"Co": 1.3, "V": 0.17, "O": 0.09}, "density_g_per_cm3": 5.92, "volume_Å3_per_atom": 13.97, "volume_above_vegards_law_percent": 0.1, "mean_lengths_of_the_given_structures_bonds_Å": {"V–O": 1.86, "Co–O": 1.91}}, "ground_state": {"method": "r²SCAN+U", "program": "dft", "energy_above_hull_meV_per_atom": 55}, "notes_on_the_results": {"notes": ["Those differ slightly, which adds to the error of any difference between the runs, and can by itself fail a check.", "The cell didn't keep the structure that is given, since the atoms of one kind of site moved 0.35 Å together, so its values are those of a distorted form.", "By a learned potential, Ba5V5O14 would distort in this structure and gain 3 meV per atom. Its energy and volume leave that out, while the alloy's cell was free to distort, so the mixing energy may be too low, and the departure from Vegard's law may be the distortion's.", "Among measured and predicted phases the hull is of Ba2Co2O5 (P2_1), Ba3V2O8 (R-3m), Ba8Co7O21 (Cc) and Co3O4 (Fd-3m), and lies 124 meV per atom below the end members in this structure, from which the mixing energy is taken.", "The cell's spins were started in the ferrimagnetic order that was found for Ba5Co5O14, but any on V as they lie in Ba5V5O14, with its ions' orbitals filled as in the end members. No other start was tried, so a lower state may exist, and a real alloy's spins may be disordered. The mixing energy is taken from each end member's own lowest state, which for Ba5V5O14 is ferromagnetic.", "Ba5Co5O14 has no spin on some or all of the sites of V, whose spins were started all parallel, which needn't be their own order.", "The cell's net moment of 0.23 μB per atom doesn't count as a value, since it depends on how this one arrangement shares the atoms between the two directions of spin.", "The structure is the supercell's average, in Ba5V5O14's symmetry, and the atoms lie up to 0.48 Å from its sites. A learned potential took the relaxation's first steps, and DFT finished it."]}, "run_times": {"this_property": ["r²SCAN+U single point, 3 runs (24 atoms, spin-polarised): from 48 s to 3.5 min (both of those: 36 k-points) on 4 vCPUs, summing to 6.6 min.", "r²SCAN+U single point, 6 runs (24 atoms, spin-polarised): from 67 s to 6.1 min (both of those: 72 k-points, light settings) on 16 vCPUs (AMD EPYC), summing to 20 min.", "r²SCAN+U search for the lowest filling of the orbitals, 6 runs (24 atoms, 9 k-points, spin-polarised, light settings): 30 s to 27 min each on 4 vCPUs, summing to 61 min.", "r²SCAN+U search for the lowest filling of the orbitals (24 atoms, 9 k-points, spin-polarised, light settings): 2.6 min on 16 vCPUs (Intel Xeon).", "r²SCAN+U single point, 14 runs (24 atoms): from 15 s (32 k-points, spin-polarised) to 70 s (36 k-points, spin-polarised) on 4 vCPUs, summing to 8.1 min.", "r²SCAN+U single point, 21 runs (spin-polarised): from 9 s (24 atoms, 50 k-points, light settings) to 2.1 min (48 atoms, 36 k-points, light settings) on 16 vCPUs, summing to 11 min.", "r²SCAN+U relaxation (24 atoms, 75 k-points, spin-polarised, 15 steps): 2.1 min on 4 vCPUs (AMD EPYC 9R45).", "r²SCAN+U relaxation, 8 runs (spin-polarised): from 19 s (24 atoms, 120 k-points, 2 steps) to 6.3 min (48 atoms, 36 k-points, 15 steps) on 16 vCPUs, summing to 13 min.", "r²SCAN+U single point with band energies (24 atoms, 120 k-points, bands at 125 k-points, spin-polarised): 52 s on 16 vCPUs (Intel Xeon).", "r²SCAN+U single point with band energies (24 atoms, 120 k-points, bands at 40 k-points, spin-polarised): 4 s on one H100 GPU.", "The learned potential PET-OMat, first guess at the structure, which DFT may not use (24 atoms): 13 s on 4 vCPUs (AMD EPYC).", "r²SCAN+U single point, 20 runs (24 atoms): from 18 s (16 k-points, spin-polarised, light settings) to 3.4 min (30 k-points, spin-polarised) on 4 vCPUs (AMD EPYC), summing to 20 min.", "r²SCAN+U single point, 20 runs (spin-polarised): from 15 s (48 atoms, 16 k-points, light settings) to 38 min (96 atoms, 48 k-points) on 16 vCPUs (AMD EPYC), summing to 49 min.", "r²SCAN+U single point, with its SCF unconverged (24 atoms, 30 k-points, spin-polarised): 3.3 min on 4 vCPUs (AMD EPYC).", "r²SCAN+U relaxation, 13 runs: from 19 s (24 atoms, 30 k-points, 9 steps) to 28 min (96 atoms, 3×3×3 k-mesh, spin-polarised, 7 steps) on 16 vCPUs (AMD EPYC), summing to 39 min.", "r²SCAN+U single point with band energies, 4 runs (spin-polarised): from 35 s (24 atoms, 120 k-points, bands at 34 k-points) to 66 min (96 atoms, 48 k-points, bands at 98 k-points) on 16 vCPUs (AMD EPYC), summing to 1.8 h.", "The learned potential PET-OMat, relaxations of the shaken end members, with the choice of their supercell (96 atoms): 1.9 min on 4 vCPUs (AMD EPYC).", "icet and the learned potential PET-OMat, search for a special quasirandom structure, and its relaxation to start DFT from (96 atoms): 75 s on 4 vCPUs (AMD EPYC).", "r²SCAN+U relaxation, unconverged (96 atoms, 3×3×3 k-mesh, spin-polarised, 7 steps): 51 min on 16 vCPUs (AMD EPYC).", "HSE06 single point with band energies (96 atoms, 8 k-points, bands at 2 k-points, spin-polarised): 11 h on 32 vCPUs (Intel Xeon).", "PBEsol+U single point (96 atoms, 4 k-points, spin-polarised): 8.1 min on 16 vCPUs (Intel Xeon).", "PBEsol+U search for the lowest filling of the orbitals (96 atoms, 4 k-points, spin-polarised, light settings): 33 min on 16 vCPUs (AMD EPYC).", "PBEsol+U single point (96 atoms, 4 k-points, spin-polarised): 38 s on 16 vCPUs (AMD EPYC).", "HSE06 single point with band energies (96 atoms, 8 k-points, bands at 2 k-points, spin-polarised): 14 min on 32 vCPUs (AMD EPYC).", "Together these used 468 vCPU-hours and 4 s of an H100.", "Its runs, timed or not, include those on its pure end members."]}}